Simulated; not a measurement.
{"formula": "Y2AgAuO4", "space_group": "P-6m2", "property": "Seebeck coefficient against doping and temperature", "of": {"carriers": "holes"}, "method": {"name": "Boltzmann equation at a constant relaxation time, on r²SCAN's bands with spin–orbit coupling", "program": "The DFT code and BoltzTraP2 26.3.1", "known_error": "In our only tests with gaps over 1 eV in r²SCAN, on three oxides and TiCoSb, whose gaps reach 2.2 eV, it fell short of all 14 measured coefficients, typically by a third. Our checks add no k-points between the lines that a note describes, so a value can occasionally be off by several times what they show, above all where many bands cross near an edge, as in a supercell."}, "notes": ["Each mass is that of one parabolic band with as many holes and the same conductivity or Seebeck coefficient.", "While one sign of carrier conducts, the coefficient depends on how the relaxation time changes with energy, and not on its length. The second set of values has scattering in proportion to the density of states, which in doped crystals missed measurements by more, nearly always falling short, and sometimes had the wrong sign.", "The highest power factor is sought among the dopings of 10¹⁷ to 10²¹ per cm³ that give the coefficient the carriers' own sign, and leave the Fermi level within 0.5 eV of the gap.", "Doping only moves the Fermi level in the static crystal's bands, which is crude at 10²¹ per cm³. Phonon drag and polarons are left out, and whether the crystal can be so doped or so heated isn't calculated.", "The remaining notes are on the crystal's structure and ground state.", "r²SCAN puts Cu's and Ag's filled d levels too high, so such a compound's gap is typically 0.8 to 1.5 eV too narrow, and can close.", "With spin–orbit coupling a gap in r²SCAN is usually too narrow, so it needn't be nearer the real one than the gap without."], "caution": "Some of these results are doubtful; see the notes after them.", "structure": {"cell": {"a": 3.529, "c": 12.233}, "sites": [["Ag", "1a", 0, 0, 0], ["Y", "2h", "1/3", "2/3", 0.2528], ["Au", "1f", "2/3", "1/3", 0.5], ["O", "2g", 0, 0, 0.1682], ["O", "2i", "2/3", "1/3", 0.3348]], "relaxed_in": "r²SCAN", "starting_structure": "a calculated one from the Open Quantum Materials Database"}, "values": {"net_doping_per_cm3": [1e+18, 1e+19, 1e+20, 1e+21], "seebeck_coefficient_microvolt_per_K": {"300 K": [725, 527, 329, 132], "600 K": [768, 570, 371, 168], "900 K": [786, 588, 389, 185]}, "seebeck_coefficient_with_scattering_by_density_of_states_microvolt_per_K": {"300 K": [740, 542, 347, 172], "600 K": [810, 612, 413, 212], "900 K": [826, 627, 428, 223]}, "seebeck_coefficient_by_axis_microvolt_per_K": {"a": {"300 K": [725, 527, 329, 132], "600 K": [768, 570, 371, 168], "900 K": [786, 588, 389, 185]}, "c": {"300 K": [662, 464, 266, 70], "600 K": [710, 512, 313, 110], "900 K": [812, 614, 419, 256]}}, "conductivity_over_relaxation_time_1e18_per_ohm_m_s": {"300 K": [0.022, 0.22, 2.2, 20], "600 K": [0.019, 0.19, 1.9, 18], "900 K": [0.018, 0.18, 1.8, 17]}, "conductivity_over_relaxation_time_by_axis_1e18_per_ohm_m_s": {"a": {"300 K": [0.033, 0.33, 3.3, 29], "600 K": [0.029, 0.29, 2.8, 27], "900 K": [0.027, 0.27, 2.6, 26]}, "c": {"300 K": [0.00011, 0.0011, 0.011, 0.067], "600 K": [6e-05, 0.0006, 0.0058, 0.044], "900 K": [4.8e-05, 0.00048, 0.0048, 0.041]}}, "fermi_level_below_the_valence_band_top_eV": {"300 K": [-0.17, -0.11, -0.04, 0.03], "600 K": [-0.37, -0.25, -0.13, 0.01], "900 K": [-0.58, -0.4, -0.22, -0.02]}, "conductivity_mass_in_electron_masses": {"300 K": [1.3, 1.3, 1.3, 1.4], "600 K": [1.5, 1.5, 1.5, 1.6], "900 K": [1.6, 1.6, 1.6, 1.7]}, "seebeck_mass_in_electron_masses": {"300 K": [6.0, 6.0, 5.9, 5.1], "600 K": [4.2, 4.2, 4.1, 3.6], "900 K": [3.2, 3.2, 3.2, 2.8]}, "highest_power_factor_over_relaxation_time_1e10_W_per_m_K2_s": {"300 K": 38, "600 K": 52, "900 K": 58}, "doping_at_that_power_factor_per_cm3": {"300 K": 6e+20, "600 K": 8e+20, "900 K": 9e+20}, "seebeck_coefficient_at_that_power_factor_microvolt_per_K": {"300 K": 181, "600 K": 189, "900 K": 192}, "gap_of_these_bands_eV": 2.45}, "ground_state": {"method": "r²SCAN", "program": "dft", "energy_above_hull_meV_per_atom": 51, "magnetic_order": "none"}, "notes_on_the_results": {"notes": ["The bands have a gap of 2.45 eV, against a gap of 2.66 eV without spin–orbit coupling.", "The sums count the calculated bands' states within 1.2 eV of the band edges, with BoltzTraP2's limit on the Fermi function's argument (fd._FD_XMAX) set to 60. For the second set, our script finds the mean squared velocity at each energy in bins of 0.005 meV, on up to eight randomly shifted k-meshes.", "BoltzTraP2 interpolated the bands from 357 k-points that symmetry leaves distinct, and misses further points near the edges by about 1 meV. The crystal's lattice planes lie up to 12.2 Å apart, so each k-point near a band edge was put on a line of 12 across the zone, at right angles to those planes. As a check, the sums were repeated with lines of half as many, and with a Fourier series that is smoother from one line to the next, each time with other random shifts. That changes the given tables of Seebeck coefficients and conductivities by 1% or less, with a coefficient's size taken as at least 86 μV/K and at most 500.", "The values without an axis are for grains of all orientations side by side. It can conduct under 5% as well along c as it does at best, so the coefficient there is of little use."]}, "run_times": {"this_property": ["r²SCAN+SOC single point with band energies, 3 runs (8 atoms, 98 k-points): from 7 s (bands at 32 k-points) to 28 s (bands at 128 k-points) on 16 vCPUs, summing to 58 s.", "r²SCAN+SOC single point with band energies (8 atoms, 98 k-points, bands at 127 k-points): 1.9 min on 4 vCPUs (Intel Xeon).", "BoltzTraP2, band interpolation and Boltzmann transport, 3 runs (8 atoms, 12 bands): from 15 s (273 irreducible k-points) to 20 s (357 irreducible k-points) on 4 vCPUs (AMD EPYC), summing to 51 s.", "Together these used 27 vCPU-minutes."]}}